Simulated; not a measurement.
{"formula": "YPd2Si2", "space_group": "I4/mmm", "property": "optical response and colour of a metal", "method": {"name": "r²SCAN", "program": "dft", "known_error": "In our tests on 21 metals, its reflectance near 633 nm missed the measured one by 4 percentage points in the median, but by 19 to 28 in copper, TiN and AuAl₂, and in an earlier test by 38 in VN."}, "notes": ["The spectrum is that of independent particles, without local fields or spin–orbit coupling. The free electrons' damping isn't calculated, but taken as 0.1 eV. The transitions between bands are smeared by 0.1 eV, and their lifetimes, which would smooth peaks and dips, are left out.", "A reflectance is a flat surface's at normal incidence, and the colour is that of its mirror reflection in daylight. They and ε are means over polarisations. The film is free-standing and has that mean ε, and the sunlight is AM1.5G. The sphere is far smaller than the wavelength, and a value for a range is a mean over photon energy.", "The lowest plasmon is taken as the first energy at which ε₁ rises through zero with an ε₂ under 2, or under 5 if that zero is sharp. The strongest peak of energy loss can lie far higher. Over 8 eV ε₁ often grazes zero, so the plasmon can be many eV wide, and another zero could have counted. Its energy hasn't been tested against measurement."], "structure": {"cell": {"a": 4.137, "c": 9.916}, "sites": [["Y", "2a", 0, 0, 0], ["Pd", "4d", 0, 0.5, 0.25], ["Si", "4e", 0, 0, 0.3827]], "relaxed_in": "r²SCAN", "starting_structure": "a calculated one from the Materials Project"}, "values": {"unscreened_plasma_energy_of_free_electrons_eV": 5.56, "least_unscreened_plasma_energy_over_polarisations_eV": 4.74, "polarisation_of_plasmon_and_onset": "along c", "lowest_plasmon_eV": 15.98, "interband_onset_eV": null, "reflectance_percent": {"450 nm": 41, "550 nm": 50, "633 nm": 59, "650 nm": 59}, "permittivity_at_633_nm": {"ε1": -5.7, "ε2": 12}, "interband_ε2": {"0.5 eV": 35, "0.75 eV": 35, "1 eV": 30, "1.25 eV": 20, "1.5 eV": 14, "2 eV": 11, "3 eV": 7.6, "5 eV": 6.6}, "plasmonic_quality_−ε1/ε2_at_633_nm": 0.49, "colour_CIELAB": {"L*": 77, "a*": 3, "b*": 12, "C*": 12}, "sunlight_absorbed_by_an_opaque_piece_percent": 39, "daylight_through_a_10_nm_film_percent": 43, "width_of_hyperbolic_range_eV": 0.0, "absorption_of_a_small_sphere_in_water_um2_per_um3": {"400 to 700 nm": 27, "700 to 1350 nm": 5.9}, "mean_interband_ε2_from_800_to_2500_nm": 27}, "ground_state": {"method": "r²SCAN", "program": "dft", "energy_above_hull_meV_per_atom": 0, "magnetic_order": "none"}, "notes_on_the_results": {"notes": ["The free electrons' plasma energy is 5.56 eV (4.7 across c and 6.9 along c). The plasmon is given for light polarised along c, where the crystal conducts best. That polarisation's ε₁ first rises through zero at 2.95 eV, but with an ε₂ of 4.2 that is too damped to count as a plasmon. With such a loss a zero counts only if its width is under a fifth of its energy, and this one's is 1.00 eV. The lowest zero that is sharp, or has little loss, is the plasmon at 15.98 eV.", "Up to 8 eV, the mean ε₂ of the transitions between bands has a local peak of 8.1 at 5.8 eV. For light polarised along c, the ε₂ of the transitions between bands is already over 1 at 0.3 eV, the lowest energy that is looked at, so no onset is given. A clear window, in which it stays under 1 just above the plasmon, is looked for only where the plasmon lies under 5 eV.", "At 633 nm, by axis, ε is −3.0 + 13i across c and −11 + 8.2i along c. Depending on the polarisation, it reflects 52% across c and 72% along c, a contrast of 20 points.", "Between 0.5 and 5 eV, a small sphere of it in water absorbs with its most prominent peak at 2.72 eV, where its cross-section for each volume is 36 μm² per μm³ and ε is −2.1 + 4.1i for the polarisation that absorbs most. By 5 eV that cross-section has risen further, to 51. The sphere's plasmon needs ε₁ near −3.5 and a small ε₂.", "From 2.27 eV to 2.94 eV, ε₁ is negative for one polarisation and positive for another, and that is the widest of several such stretches. But to count as hyperbolic it has to be larger in size than ε₂ in both, and no such range is 0.05 eV wide. Within that stretch it comes nearest at 2.52 eV, where ε is 2.5 + 11i across c and −4.1 + 4.5i along c."]}, "run_times": {"this_property": ["r²SCAN single point with independent-particle optics (5 atoms, 864 k-points, 41 empty bands): 4.1 min on 4 vCPUs (AMD EPYC)."]}}